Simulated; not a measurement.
{"formula": "Ca2La3Sb3O14", "space_group": "R-3m", "property": "refractive index and optical absorption", "method": {"name": "r²SCAN by independent particles, moved to HSE06's gap, without excitons, local fields, phonons or spin–orbit coupling", "program": "dft", "known_error": "In our tests on 54 crystals with direct gaps over 1.2 eV, it missed the refractive index measured below the gap by 3% on average, while Abbe numbers were about a quarter too high, and absorption near the edge was often only half the measured."}, "notes": ["If p, d or f levels of Sb form a band edge, spin–orbit coupling mixes them, which can brighten a weak or forbidden transition, though not one that parity forbids, and can shrink the spread between polarisations. r²SCAN misplaces the f levels of La, so the transitions from or to them are unreliable.", "The remaining notes are on the crystal's structure and ground state.", "The gap in r²SCAN is typically 20 to 30% too narrow, by our tests."], "values": {"refractive_index_at_long_wavelengths": 1.93, "electronic_permittivity": 3.73, "refractive_index_at_589_nm": 1.96, "refractive_index_at_589_nm_by_polarisation": {"across c": 1.97, "along c": 1.95}, "birefringence_at_long_wavelengths": 0.013, "birefringence_at_589_nm": 0.015, "abbe_number": 39, "onset_of_direct_absorption_at_1_per_μm_eV": 4.68, "onset_above_band_gap_eV": 0.39, "onset_of_direct_absorption_at_10_per_μm_eV": 5.39, "direct_absorption_at_589_nm_per_μm": 0, "efficiency_of_an_ideal_solar_cell_0.5_μm_thick_by_direct_absorption_percent": 0.0}, "structure": {"cell": {"a": 7.602, "c": 18.312}, "sites": [["Ca", "3a", 0, 0, 0], ["Ca", "3b", 0, 0, 0.5], ["La", "9d", 0.5, 0, 0.5], ["Sb", "9e", 0.5, 0, 0], ["O", "6c", 0, 0, 0.1214], ["O", "18h", 0.1328, 0.8672, 0.6814], ["O", "18h", 0.1532, 0.8468, 0.4393]], "relaxed_in": "r²SCAN", "starting_structure": "a guess, made by putting other elements into another crystal's structure, and relaxing or resizing it with learned potentials"}, "ground_state": {"method": "r²SCAN", "program": "dft", "energy_above_hull_meV_per_atom": 0, "magnetic_order": "none"}, "notes_on_the_results": {"notes": ["Every transition is moved up by 0.92 eV, which makes the least direct gap 4.29 eV, as in HSE06. That is also its band gap.", "The transition across r²SCAN's least direct gap, at Γ, is weak: its Kane energy 2|p|²/m is 0.06 eV, as a mean over polarisations (0.09 across c and 0.00 along c). That is summed over the 2 transitions within about 0.03 eV of the lowest. The first transition at that point whose mean Kane energy is 1 eV or more lies 0.37 eV higher.", "Direct absorption that is under 1 per μm, but can still matter in a thick piece, begins at the least direct gap of 4.29 eV.", "Some polarisation reaches 1 per μm at 4.67 eV, and at 4.76 eV all of them do, a spread of 0.10 eV. By axis, it is first reached at 4.67 eV across c and 4.76 eV along c.", "Up to 11 eV, the mean ε₂, smoothed, has a peak of 6.0 at 9.8 eV.", "The onsets share the error of HSE06's gap. In our tests on crystals other than halides to which it gave 4 to 6 eV, HSE06 missed 14 measured band gaps by 0.4 eV on average, nearly always too narrow, and 28 edges of absorption by as much, either way."]}, "run_times": {"this_property": ["HSE06 single point with band energies (22 atoms, 16 k-points, bands at 2 k-points): 22 s on 16 vCPUs (AMD EPYC).", "r²SCAN single point with independent-particle optics, 2 runs (22 atoms, 4×4×4 k-mesh): 25 s (1 k-point for the optics, 81 empty bands) and 11 min (112 empty bands) on 4 vCPUs (AMD EPYC).", "Together these used 50 vCPU-minutes."]}}